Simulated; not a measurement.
{"material": "amorphous Hf₄₀Zr₃₅Al₂₅ oxide", "nominal_atomic_percent": {"Al": 8.7, "Hf": 13.91, "O": 65.22, "Zr": 12.17}, "how_its_cells_were_made": "The learned potential PET-MAD-S 1.6 cooled 6 melts of about 100 atoms (starting temperature 3900 to 4500 K) at 86 to 99 K/ps, with its pressure corrected to DFT's, to 45% of their starting temperature, and then to 300 K in a few ps. VASP, in r²SCAN+rVV10 without spin, then relaxed each glass's atoms and volume at 0 K. Springs kept the hot anions from pairing. So fast a quench leaves more disorder than a real glass has, and the composition may really crystallise or unmix.", "cells": 6, "density": {"method": "The volume that VASP's r²SCAN+rVV10 gave after the learned potential's quench.", "known_error": "It was 4% from the measured density (root mean square) in 45 oxide glasses and dense films.", "g_per_cm3": 6.69}, "thermal_conductivity": {"method": "Calculated by the harmonic theory of Allen and Feldman, in r²SCAN+rVV10 without spin, by our plane-wave PAW DFT code. That relaxed each cell's atoms again at its volume, to 0.003 eV/Å, and found its force constants by perturbation theory, at 500 eV and Γ. They were interpolated to 4×4×4 wavevectors, with the long-ranged forces of the Born charges. A mode's diffusivity sums its couplings to the others by the heat flux, and we gave that sum's delta function a Gaussian's standard deviation of 1.2 meV, which is four spacings of the lower half of the modes. The modes have Bose–Einstein statistics, and the structure is frozen at every temperature. Anharmonicity, the long free paths of sound waves, any electrons' heat and a film's interfaces are left out.", "known_error": "It usually reads low, and it failed its check on films. For about 55 bulk oxide glasses at room temperature, it gave a median 0.8 of the measured value, and 0.65 to 1.1 for eight in ten. About a quarter of those were measured as diffusivities, which we multiplied by our own heat capacities. For 19 oxide and nitride films the median was 0.8 too, but that range was 0.5 to 1.6, and it predicted the changes between one laboratory's films no better than assuming none. In–Zn and In–Ga–Zn oxides read 0.45 to 0.75, and no oxide of Hf or Zr could be checked. Other temperatures are nearly unchecked, and the cold values can be much lower still, as Si₃N₄'s was at 100 K.", "numerical_tests": "In tests on three to fourteen oxide cells each, other k-points, a higher cutoff or HSE06 moved the value at 300 K by under 2%. Twice the atoms moved Al₂O₃'s by 2%, and SiO₂'s by −1 ± 8%. VASP's force constants, with our own sum, agreed within 3% in two cells.", "at_300_k_w_per_m_k": 0.901, "its_standard_error_over_the_cells": 0.02, "by_cell_at_300_k_w_per_m_k": {"1": 0.893, "2": 0.903, "3": 0.893, "4": 0.904, "5": 0.972, "6": 0.843}, "thermal_diffusivity_at_300_k_mm2_per_s": 0.359, "by_temperature_w_per_m_k": {"100 K": 0.41, "150 K": 0.59, "200 K": 0.727, "250 K": 0.828, "300 K": 0.901, "400 K": 0.994, "500 K": 1.05, "600 K": 1.08}}, "minimum_thermal_conductivity": {"method": "Cahill and Pohl's formula, for comparison, with the speeds of sound from Voigt's averages of VASP's r²SCAN+rVV10 elastic constants. For those a learned potential proposed how the ions follow a strain.", "known_error": "For about 75 oxides and nitrides, the value at 300 K was a median 1.0 times the measured one, and 0.7 to 1.6 for eight in ten. Such cells' Young's moduli average about a fifth under the measured ones, so the speeds are probably a tenth low.", "longitudinal_and_transverse_speeds_km_per_s": [5.36, 2.77], "at_300_k_w_per_m_k": 1.0, "at_high_temperature_w_per_m_k": 1.1}, "thermodynamics": {"method": "Our harmonic sums over the same r²SCAN+rVV10 modes of our DFT code, at constant volume.", "known_error": "They weren't checked against measurements. They leave out anharmonicity, expansion, the glass transition and the configurational entropy.", "heat_capacity_j_per_g_k": {"100 K": 0.143, "150 K": 0.223, "200 K": 0.288, "250 K": 0.338, "300 K": 0.375, "400 K": 0.423, "500 K": 0.45, "600 K": 0.467}, "vibrational_entropy_at_300_k_j_per_k_and_mole_of_atoms": 18.3, "zero_point_energy_mev_per_atom": 72.7}, "vibrations": {"method": "Our sums over the same harmonic r²SCAN+rVV10 modes and Allen–Feldman diffusivities of our DFT code, with the cells pooled. A participation ratio is 1 where all atoms share a mode's energy equally.", "known_error": "They weren't checked against measurements. In four cells of various glasses, VASP's wavenumbers agreed within about 5 cm⁻¹ (root mean square). So small a cell describes the lowest band poorly, and overstates a localised mode's participation ratio.", "columns": ["per cent of the modes", "their mean diffusivity in mm²/s", "per cent of the conductivity at 300 K", "their mean participation ratio at Γ", "per cent of the infrared intensity at Γ, by the Born charges of every cell"], "by_wavenumber_per_cm": {"0 to 50": [1.4, 0.932, 4.8, 0.17, 0.1], "50 to 100": [6.1, 0.532, 12.1, 0.21, 0.6], "100 to 150": [8.2, 0.416, 12.6, 0.25, 1.2], "150 to 200": [7.9, 0.386, 10.9, 0.35, 3.0], "200 to 250": [8.4, 0.361, 10.4, 0.4, 5.5], "250 to 300": [8.2, 0.327, 8.8, 0.41, 9.0], "300 to 350": [7.3, 0.314, 7.1, 0.41, 10.5], "350 to 400": [6.9, 0.306, 6.1, 0.38, 11.4], "400 to 450": [7.0, 0.319, 6.1, 0.37, 12.3], "450 to 500": [7.2, 0.316, 5.7, 0.37, 11.6], "500 to 550": [6.7, 0.291, 4.5, 0.34, 9.7], "550 to 600": [5.5, 0.281, 3.2, 0.32, 7.3], "600 to 650": [4.3, 0.274, 2.2, 0.29, 5.1], "650 to 700": [3.9, 0.292, 1.9, 0.29, 3.6], "700 to 750": [3.8, 0.287, 1.6, 0.27, 2.8], "750 to 800": [3.5, 0.237, 1.1, 0.2, 2.5], "800 to 850": [2.3, 0.191, 0.5, 0.14, 2.0], "850 to 900": [1.3, 0.151, 0.2, 0.07, 1.2], "900 to 950": [0.2, 0.09, 0.0, 0.08, 0.2], "950 to 1000": [0.1, 0.215, 0.0, 0.02, 0.2]}}, "dielectric_response": {"method": "Perturbation theory in r²SCAN+rVV10 by our DFT code, on a shifted 2×2×2 mesh, with the ions' part from the harmonic modes at Γ. One soft mode can dominate that part in a cell, so these are medians over every cell.", "known_error": "These weren't themselves checked against measurements. In 356 oxide cells both constants were a median 2% above those of a method in VASP, whose static constant erred by about 25% against measured oxides. That one was 1.6 to 1.8 times too high for five of nine films with much La or Zr, and only 0.4 to 0.6 of the four highest measured constants, those of Nb₂O₅, SrTa₂O₆, LaLuO₃ and a bismuth borate.", "electronic_dielectric_constant": 4.15, "static_dielectric_constant": 18.0, "mean_born_charges_e": {"Al": 3.04, "Hf": 4.91, "O": -2.39, "Zr": 5.04}}, "run_times": ["r²SCAN+rVV10 relaxation, perturbation theory with a field and Allen–Feldman sums in our DFT code, 6 runs (98 to 103 atoms): 560 to 912 s each on 16 vCPUs (AMD EPYC)."]}